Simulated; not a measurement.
{"formula": "YAuSnS3", "space_group": "Pnma", "property": "orbital make-up of the electronic states", "method": {"name": "r²SCAN, with Löwdin's projections of the states", "program": "our DFT code", "known_error": "In our tests on 61 crystals, our DFT code and VASP agreed within 0.05 eV on a centre and 1 point on a share nine times in ten, but another choice of orbitals often changes a share by 10 to 60% of itself, and typically moves a centre by 0.1 eV, or by 0.3 for an early metal's d and 0.7 for a metal's p."}, "notes": ["Our DFT code projects the states on free atoms' orbitals, made orthogonal by Löwdin's method, and our own script averages over energy, so counts and shares are approximate.", "A shell's centre is the mean energy of the middle 80% of its filled states, over all its element's atoms, and its marks are the means around their 10% and 90% points. Its count includes its share of the bonds, so a formally empty shell has one too.", "Energies are from the valence-band top, and states are counted down to −12 eV, or −17 for Y 4d, Sn 5s, Sn 5p and S 3p. A shell may have gaps between its marks, so its centre is a mean and needn't be a level. Weight in a distant band can pull a mark far out, and the centre too.", "The shares of the highest filled and the lowest empty state are means over any states that are degenerate with them. Those within 0.3 eV can differ, since a flatter band nearby can outweigh that state.", "The rest of the states lies in shells that aren't named, such as most elements' outer s, or in no orbital, as between the atoms. Most metals' empty p shells aren't projected on, so their neighbours' counts and shares take in part of that weight.", "The d shell of Y is wide enough to take in part of the neighbours' states, so its weight in the filled states can be too high.", "These states are calculated without spin–orbit coupling, which would split Au 5d and Sn 5p."], "structure": {"cell": {"a": 10.251, "b": 4.042, "c": 14.18}, "sites": [["Y", "4c", 0.0151, 0.25, 0.2386], ["Au", "4c", 0.2412, 0.25, 0.5972], ["Sn", "4c", 0.267, 0.25, 0.9412], ["S", "4c", 0.0175, 0.25, 0.6276], ["S", "4c", 0.2581, 0.25, 0.3159], ["S", "4c", 0.4672, 0.25, 0.6115]], "relaxed_in": "r²SCAN", "starting_structure": "a calculated one from the Open Quantum Materials Database"}, "values": {"filled_shells": {"Y 4d": {"electrons_per_atom": 1.7, "centre_eV": null, "lower_mark_eV": null, "upper_mark_eV": -1.4}, "Au 5d": {"electrons_per_atom": 9.5, "centre_eV": -4.12, "lower_mark_eV": -5.4, "upper_mark_eV": -2.1}, "Sn 5s": {"electrons_per_atom": 1.8, "centre_eV": -5.88, "lower_mark_eV": -9.1, "upper_mark_eV": -0.8}, "Sn 5p": {"electrons_per_atom": 1.7, "centre_eV": null, "lower_mark_eV": null, "upper_mark_eV": -1.7}, "S 3p": {"electrons_per_atom": 4.7, "centre_eV": -2.98, "lower_mark_eV": -5.5, "upper_mark_eV": -1.3}}, "shares_within_0.3_eV_of_the_valence_band_top_percent": {"S 3p": 45, "Sn 5s": 24, "Au 5d": 14, "Sn 5p": 5, "Y 4d": 4, "the rest": 8}, "shares_within_0.3_eV_of_the_conduction_band_bottom_percent": {"Sn 5p": 34, "Y 4d": 25, "S 3p": 16, "Au 5d": 5, "Sn 5s": 1, "the rest": 19}, "shares_of_the_highest_filled_state_percent": {"S 3p": 44, "Sn 5s": 24, "Au 5d": 15, "Sn 5p": 6, "Y 4d": 1, "the rest": 9}, "shares_of_the_lowest_empty_state_percent": {"Sn 5p": 37, "S 3p": 16, "Y 4d": 15, "Au 5d": 8, "Sn 5s": 2, "the rest": 23}}, "ground_state": {"method": "r²SCAN", "program": "our DFT code", "energy_above_hull_meV_per_atom": 46, "magnetic_order": "none"}, "notes_on_the_results": {"notes": ["Part of Y 4d lies far down, among the s bands, which pull its lower mark down to −12.6 eV, and can pull its centre too, which comes out at −4.16 eV, so neither is given as a value.", "Part of Sn 5p lies far down, among the s bands, which pull its lower mark down to −11.7 eV, and can pull its centre too, which comes out at −4.53 eV, so neither is given as a value.", "The remaining notes are on the crystal's structure and ground state.", "At its size, the gap in r²SCAN is typically 20 to 40% too narrow, by our tests, and can be under half the real one."]}, "run_times": {"this_property": ["Our DFT code, r²SCAN single point with density of states (24 atoms, 54 k-points, 336-point k-mesh for the density of states): 77 s on 16 vCPUs (Intel Xeon)."]}}